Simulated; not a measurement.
{"formula": "RbNi(CN)2Br", "space_group": "I4/mmm", "property": "magnetic ground state among collinear orders", "method": {"name": "r²SCAN", "program": "dft", "known_error": "On insulators without a U in our tests, it told rightly whether a magnet has a net moment or is an antiferromagnet in 124 of 135, missed measured ordered moments by 0.4 μB on average, and gave an order to 9 of 22 that really have none. Its competing phases and elements may have used one too. Put on one zero, their energies agreed within 0.13 meV per atom in nine of ten, but about one magnetic run in fifty ended in another state."}, "notes": ["The moments are spins alone, and a site's is that within a sphere whose radius is about 0.4 of its atom's shortest bond.", "A label such as Ni2 counts that element's sites, in the structure's order."], "caution": "Some of these results are doubtful; see the notes after them.", "structure": {"cell": {"a": 7.068, "c": 11.517}, "sites": [["Rb", "4d", 0, 0.5, 0.25], ["Ni", "2a", 0, 0, 0], ["Ni", "2b", 0, 0, 0.5], ["C", "8h", 0.183, 0.183, 0], ["N", "8h", 0.2992, 0.2992, 0], ["Br", "4e", 0, 0, 0.2714]], "relaxed_in": "r²SCAN", "starting_structure": "a calculated one from the Materials Project"}, "values": {"magnetic_order": "antiferromagnetic", "kind_of_order_is_decided_in_this_method": true, "net_moment_μB_per_formula_unit": 0.0, "site_moments_μB": {"Ni2": [1.58, -1.58], "Br": [0.06, -0.06]}, "list_of_orders": [{"order": "the ground state's order (spins opposed in half of the Ni2–Ni2 pairs at 7.07 Å and half at 7.62 Å)", "energy_meV_per_magnetic_atom": -4.4}, {"order": "parallel spins", "energy_meV_per_magnetic_atom": 0}, {"order": "spins opposed in all of the Ni2–Ni2 pairs at 7.07 Å and half at 7.62 Å", "energy_meV_per_magnetic_atom": 0.3}, {"order": "spins opposed in none of the Ni2–Ni2 pairs at 7.07 Å and all at 7.62 Å", "energy_meV_per_magnetic_atom": 1.5}]}, "ground_state": {"method": "r²SCAN", "program": "dft", "energy_above_hull_meV_per_atom": 178}, "notes_on_the_results": {"notes": ["By their coarse meshes of k-points, the list's energies can be several meV off.", "Spins are opposed in half of the Ni2–Ni2 pairs at 7.07 Å and in half at 7.62 Å. The spins form alternating (101) layers, 6.0 Å apart. With its spins parallel, the net moment is 1.00 μB per formula unit, which counts the spin outside the spheres too.", "This is the lowest state found from five collinear starts. The list's distances and energies, per magnetic atom, are from rougher runs with fewer k-points, on the structure relaxed from parallel spins. With the full k-points, and relaxed only where that promised a gain, this state lies 4.4 meV per magnetic atom below parallel spins. Relaxing this order promised next to no gain, so its structure is the one to which the parallel start relaxed. The list leaves out the state without moments, which lies at +1365. The atoms that count as magnetic here are half of the Ni.", "Without a U, the gap in r²SCAN of a compound with moments on an open d shell can be several times too narrow."]}}